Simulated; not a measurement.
{"formula": "Li2USe3", "space_group": "C2/m", "property": "magnetic ground state among collinear orders", "method": {"name": "r²SCAN", "program": "dft", "known_error": "On compounds of Ce, Yb and the actinides in our tests, it told rightly whether a magnet has a net moment or is an antiferromagnet in 29 of 41, and gave moments to 30 of 43 that have no magnetic order."}, "notes": ["The moments are spins alone, and a site's is that within a sphere whose radius is about 0.4 of its atom's shortest bond.", "A label such as Se1 counts that element's sites, in the structure's order.", "The values with spin–orbit coupling rest on a further run, with no atom moved and the spins started along c. All the others leave it out. A small change in an actinide's spin doesn't show that the coupling matters little.", "The polarisation is averaged over about 0.1 eV.", "A partly filled 5f shell has several states in r²SCAN, and a calculation can end in one that is up to 0.1 eV per atom above the lowest, with another gap and another ranking of the magnetic orders.", "The moments on uranium are the spins alone, without the orbital moment, which opposes the spin and is usually as large or larger. The real moments on uranium, and their order, may be quite different, or they may vanish.", "r²SCAN can give a metal moments that are too large, or that the real one lacks, and can choose the wrong order."], "caution": "Some of these results are doubtful; see the notes after them.", "values": {"magnetic_order": "ferromagnetic", "kind_of_order_is_decided_in_this_method": false, "net_moment_μB_per_formula_unit": 2.0, "magnetisation_T": 0.17, "site_moments_μB": {"U": 2.02, "Se1": -0.07, "Se2": -0.08}, "spin_polarisation_at_fermi_level_percent": 100, "whole_band_gap_of_the_insulating_spin_eV": 2.68, "with_spin_orbit": {"sizes_of_spin_moments_μB": {"U": 1.88}, "net_spin_moment_μB_per_formula_unit": 1.89}, "without_it_on_the_same_k_points": {"sizes_of_spin_moments_μB": {"U": 2.02}, "net_spin_moment_μB_per_formula_unit": 2.0}, "list_of_orders": [{"order": "parallel spins", "energy_meV_per_magnetic_atom": 0}, {"order": "spins opposed in none of the U–U pairs at 4.06 Å and all at 6.85 Å", "energy_meV_per_magnetic_atom": 0.5}, {"order": "spins opposed in 1/3 of the U–U pairs at 4.06 Å and none at 6.85 Å", "energy_meV_per_magnetic_atom": 17.2}, {"order": "spins opposed in 1/3 of the U–U pairs at 4.06 Å and all at 6.85 Å", "energy_meV_per_magnetic_atom": 17.3}, {"order": "spins opposed in all of the U–U pairs at 4.06 Å and half at 6.85 Å", "energy_meV_per_magnetic_atom": 91}]}, "structure": {"cell": {"a": 7.029, "b": 12.192, "c": 6.853, "beta": 110.02}, "sites": [["Li", "2a", 0, 0, 0], ["Li", "2d", 0, 0.5, 0.5], ["Li", "4g", 0, 0.3316, 0], ["U", "4h", 0, 0.1666, 0.5], ["Se", "4i", 0.2425, 0, 0.7541], ["Se", "8j", 0.2471, 0.1699, 0.2515]], "relaxed_in": "r²SCAN", "starting_structure": "a calculated one, made by putting other elements into a structure from the Materials Project or the Crystallography Open Database and relaxing it with the learned potential PET-OMat"}, "ground_state": {"method": "r²SCAN", "program": "dft", "energy_above_hull_meV_per_atom": 0}, "notes_on_the_results": {"notes": ["By their coarse meshes of k-points, the list's energies can be several meV off.", "The magnetic order is undecided, since the lowest states are too close to rank with confidence. One of them has opposed spins and no net moment, and the values are for another.", "This is the lowest state found from 14 collinear starts. The list's distances and energies, per U, are from rougher runs with fewer k-points, on the structure relaxed from parallel spins. With the full k-points, and relaxed only where that promised a gain, the best other state lies 0.6 meV per U higher. The list leaves out further states, from +20 up.", "It is a half-metal, with its gap in the minority spin. r²SCAN puts the filled 5f levels of uranium too high and the empty ones too low, which can close a gap, and then makes its magnetic order and spin polarisation unreliable.", "The ground state's bands, in r²SCAN, touch or overlap only slightly, and that functional can close a real gap."]}}